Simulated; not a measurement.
{"formula": "Ta2NbSe4S2", "space_group": "P3m1", "property": "Bader charges", "method": {"name": "r²SCAN+rVV10, with Bader's analysis of the density", "program": "our DFT code", "known_error": "In our tests on over 100 crystals, our DFT code's and VASP's mean charges of an element differed by 0.01 e in the median, and by about 0.3 e at most, in perchlorates, where our DFT code's match a calculation with all the electrons."}, "notes": ["A Bader charge is not an oxidation state: in a salt it's usually smaller, and in an alloy it also counts how the atoms share the space.", "Our own script averages the atoms' charges, and gives any maximum of the density on a bond between two like atoms of a non-metal or metalloid to those atoms.", "Electrons between the atoms, as in an electride, count as an atom's unless the density has a maximum there.", "The values leave out spin–orbit coupling.", "The remaining notes are on the crystal's structure and ground state.", "The magnetic orders were compared without spin–orbit coupling, which is strong on Ta, and can change which is lowest.", "r²SCAN+rVV10 can give a metal moments that are too large, or that the real one lacks, and can choose the wrong order."], "caution": "The crystal's structure or ground state is in some doubt; see the notes after the results.", "values": {"mean_charges_e": {"Ta": 1.63, "Nb": 1.75, "Se": -0.81, "S": -0.9}, "mean_basin_volumes_Å3": {"Ta": 13.8, "Nb": 13.0, "Se": 26.7, "S": 25.6}}, "structure": {"cell": {"a": 3.417, "c": 19.643}, "sites": [["Ta", "1a", 0, 0, 0], ["Ta", "1b", "1/3", "2/3", 0.3333], ["Nb", "1a", 0, 0, 0.6542], ["Se", "1a", 0, 0, 0.2477], ["Se", "1a", 0, 0, 0.4186], ["Se", "1b", "1/3", "2/3", 0.0856], ["Se", "1b", "1/3", "2/3", 0.9147], ["S", "1b", "1/3", "2/3", 0.576], ["S", "1b", "1/3", "2/3", 0.7322]], "relaxed_in": "r²SCAN+rVV10", "starting_structure": "a calculated one from the Alexandria database"}, "ground_state": {"method": "r²SCAN+rVV10", "program": "our DFT code", "energy_above_hull_meV_per_atom": 37, "magnetic_order": "ferromagnetic", "kind_of_order_is_decided_in_this_method": false}, "notes_on_the_results": {"notes": ["The remaining notes are on the crystal's structure and ground state.", "The magnetic order is undecided, since the lowest states are too close to rank with confidence."]}, "run_times": {"this_property": ["Our DFT code, r²SCAN+rVV10 single point with Bader charges (9 atoms, 450 k-points, spin-polarised): 60 s on 16 vCPUs (AMD EPYC)."]}}